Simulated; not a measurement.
{"formula": "Na2Cu3(HCO2)8", "space_group": "P-1", "property": "a calculation that gave no result", "of": {"calculation": "magnetocrystalline anisotropy", "settings": {"functional": "r2SCAN", "self-consistent": false}}, "method": {"name": "magnetocrystalline anisotropy, for the crystal as relaxed in r²SCAN+U+rVV10 (U = 3 eV on Cu)", "program": "dft"}, "notes": ["The remaining notes are on the crystal's structure and ground state.", "In our tests on ten oxides and oxychlorides of divalent Cu, the gap in r²SCAN with a U missed measured ones by 0.4 eV on average, and was from 1.0 too narrow to 0.4 too wide.", "r²SCAN+U+rVV10 can choose the wrong magnetic order, or give one to a crystal that really has none."], "caution": "The crystal's structure or ground state is in some doubt; see the notes after the results.", "structure": {"cell": {"a": 7.543, "b": 7.492, "c": 8.66, "alpha": 112.27, "beta": 107.51, "gamma": 99.13}, "sites": [["Na", "2i", 0.4488, 0.2212, 0.4751], ["Cu", "1a", 0, 0, 0], ["Cu", "2i", 0.1156, 0.4635, 0.4184], ["H", "2i", 0.1713, 0.6836, 0.0494], ["H", "2i", 0.1821, 0.2313, 0.7534], ["H", "2i", 0.3605, 0.9809, 0.8512], ["H", "2i", 0.439, 0.4569, 0.1321], ["C", "2i", 0.1275, 0.3128, 0.6765], ["C", "2i", 0.2526, 0.8337, 0.7482], ["C", "2i", 0.265, 0.8287, 0.1695], ["C", "2i", 0.3237, 0.3732, 0.1557], ["O", "2i", -0.001, 0.3894, 0.7102], ["O", "2i", 0.0946, 0.7889, 0.7662], ["O", "2i", 0.1926, 0.2258, 0.016], ["O", "2i", 0.2007, 0.3214, 0.5651], ["O", "2i", 0.2077, 0.9842, 0.1866], ["O", "2i", 0.2979, 0.7273, 0.6235], ["O", "2i", 0.3381, 0.4354, 0.3165], ["O", "2i", 0.4192, 0.8371, 0.2801]], "relaxed_in": "r²SCAN+U+rVV10 (U = 3 eV on Cu)", "starting_structure": "a measured one from the Crystallography Open Database"}, "ground_state": {"method": "r²SCAN+U+rVV10", "program": "dft", "energy_above_hull_meV_per_atom": 152, "magnetic_order": "ferrimagnetic", "kind_of_order_is_decided_in_this_method": false}, "notes_on_the_results": {"notes": ["The anisotropy is not settled, since spin–orbit coupling cants the spins or mixes the levels too strongly for second variation to hold. Second variation gives K = 0.064 MJ/m³, which isn't given as a value. Spin–orbit coupling is added to the collinear state by second variation. In r²SCAN the spin moments within atomic spheres are Cu1 0.70, Cu2 ±0.66, O1 ±0.05, O2 ±0.05, O3 0.05, O4 ±0.05, O5 0.05, O6 ±0.05 μB. This calculation leaves out the U, so its moments and gap differ from the ground state's. Without spin–orbit coupling, and on a rough k-mesh, the gap is about 1.2 eV. The finest k-mesh has 216 points, with 221 empty bands and a smearing of 0.05 eV.", "The remaining notes are on the crystal's structure and ground state.", "Its volume ends 6% smaller than in the measured structure from which it began.", "The lowest calculated mixture of competing phases rests on the fitted energy of Cu, with which that metal's compounds are usually off by 0.1 eV for each of its atoms, and seldom by over 0.3. Alloys and other metal-rich compounds of Cu are left out in r²SCAN+U+rVV10, and one of them might lower the mixture.", "The magnetic order is undecided, since the lowest states are too close to rank with confidence.", "The gap depends on the order: in r²SCAN+U+rVV10 and on the same k-points, another state, with opposed spins and no net moment, has a gap that is 0.10 eV wider."]}, "run_times": {"this_calculation": ["r²SCAN single point with force-theorem magnetic anisotropy, 2 runs (37 atoms, 3×3×3 k-mesh, spin-polarised): 2.0 min and 14 min (6×6×6 k-mesh for the non-self-consistent bands) on 16 vCPUs (AMD EPYC).", "pymatgen, Ewald sums of magnetic dipoles: 2 s on 4 vCPUs (AMD EPYC).", "Together these used 4.1 vCPU-hours."]}}